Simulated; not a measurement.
{"material": "amorphous SiO₂/largely crystalline HfO₂ with an oxide layer of 75% Al and 25% Zr", "family": "dipole layers between amorphous silica and largely crystalline hafnia", "design": {"dopant": "Al", "codopant": "Zr", "share": 25}, "added_cations_1e14_per_cm2": {"Al": 5.44, "Zr": 1.81}, "method": "Learned potentials made this structure. NEP89 quenched the two films, and PET-MAD relaxed them, and then, with every mass set to 25 u, melted the middle of the stack at 5000 K, held it at 3200 K for 4.5 ps, cooled it to 1400 K in 9 ps and then to 100 K, and relaxed it. r²SCAN at 500 eV (PAW, Γ point, dipole correction) then relaxed it for up to 12 steps, towards 0.12 eV/Å. Atoms tagged 0 stayed where the potentials put them, and those tagged 2 moved as one body. The undoped stacks' and crystalline oxides' values were calculated beforehand in the DFT code, with the same PAW files. A threshold shift is the vacuum step of a blank, which is the same stack with a layer of HfO₂, less this stack's.", "check_against_measurements": "This method missed its check: for six elements, differences between mean shifts were 0.32 V off, where 0.25 was allowed and predicting no change gives 0.44. That supports a large change's direction, and not its size. The other quantities are unchecked. Measured with Al alone, in other stacks: +40 mV for each 10¹⁴/cm² (Suarez-Segovia et al., IEEE Electron Device Letters), and +0.12 V for 0.56 nm of its oxide (Zheng et al., IEEE Transactions on Electron Devices, 2022). No measured shift was compared for Zr.", "limits": "There is no silicon channel, gate metal or fixed charge, and the layer was put at the interface by hand. The potentials have no explicit long-range electrostatics. PET-MAD's energies favour large dipoles more than r²SCAN's do, so it probably exaggerates differences between layers. The slab's free faces can set its gap. The melt's height is fixed by an assumed volume for each oxide, which the added thickness mostly repeats.", "note": "This is one small glass. Its step scatters from glass to glass by 0.6 to 1.2 V, depending on the layer, so only the mean of many is a prediction. A state's shares are as the DFT code divides it among the atoms, and another division would give other shares.", "zero_of_the_shifts": "The blank only adds HfO₂ to HfO₂, which should shift nothing, yet its vacuum step lies 0.26 ± 0.05 V from that of the stack with no layer, for an unknown cause. So the zero of these shifts is unsure by about that much, and those from the blank were mostly more negative than the measured ones.", "threshold_shift_of_all_cells_V": {"mean": 0.137, "standard_error": 0.077, "cells": 126, "mean_from_the_stack_with_no_layer": 0.397}, "r2SCAN": {"vacuum_step_hafnia_less_silica_eV": -1.535, "slab_gap_eV": 4.308, "highest_filled_state_shares": {"Si": 0.0, "O": 0.96, "Hf": 0.04, "Al": 0.0, "Zr": 0.0}, "lowest_empty_state_shares": {"Si": 0.01, "O": 0.46, "Hf": 0.28, "Al": 0.02, "Zr": 0.23}, "threshold_shift_V": -0.397, "largest_force_left_eV_per_angstrom": 0.061, "dopants": {"Al": {"effective_coordination_number": 3.99, "oxygen_bond_angstrom": 1.776, "share_of_its_oxygens_on_Si": 0.26, "share_of_its_oxygens_on_Hf": 0.7}, "Zr": {"effective_coordination_number": 4.66, "oxygen_bond_angstrom": 2.026, "share_of_its_oxygens_on_Si": 0.3, "share_of_its_oxygens_on_Hf": 0.6}}, "Si_O_Si_bridges": 44, "oxygens_on_one_Si": 8, "O_O_bonds": 0}, "structure_from_the_learned_potentials": {"cell_angstrom": [10.5, 10.5, 29.0], "elements": "Si O O O O Si Si O O O Si O Si O O Si Si O Si Si O O O O O O O Si O O Si O O O O O O O Si O Si Si O O Si O Si O O O O Si O O O O Si O O O Si O O Si O O Si O O Si Si Si O Hf Hf O O O O O O O O Hf O Hf O O O O O Hf O Hf O Hf O O O O O Hf Hf O O Hf Hf O O O O O Hf Hf O O O O Hf Hf O O O O Hf Hf O O O O Hf Hf O O Hf Hf O Hf Hf O O O Hf O Al O O Zr O O Al O Al O O Al Al O Zr O O O O O Al", "tags": "000001011011011100101010101100101100001101100101011011011110000110100100221222121111112221212121122121112212111222111122122112111222222112212211111111111111111111111", "positions_angstrom": [[2.89, 8.423, 5.97], [7.888, 6.806, 6.318], [8.286, 2.009, 7.297], [9.665, 8.575, 5.822], [4.387, 8.602, 5.395], [9.301, 2.802, 11.921], [6.776, 9.222, 8.852], [4.262, 3.551, 9.842], [0.64, 6.492, 12.894], [8.072, 8.752, 7.988], [0.369, 9.608, 12.399], [9.786, 6.302, 10.726], [1.938, 3.24, 7.037], [7.334, 0.096, 9.569], [8.542, 6.425, 13.108], [8.605, 5.366, 10.102], [1.843, 8.073, 8.511], [3.144, 2.26, 6.558], [9.776, 6.927, 12.191], [1.388, 6.0, 6.512], [6.065, 1.994, 10.749], [4.971, 0.527, 5.805], [1.892, 8.885, 12.597], [1.742, 9.541, 5.613], [8.751, 3.908, 10.859], [8.966, 5.626, 8.507], [7.179, 5.822, 10.68], [1.203, 6.016, 14.329], [0.643, 9.047, 7.97], [0.4, 2.81, 6.733], [0.679, 1.309, 10.217], [2.182, 4.626, 6.274], [4.178, 9.036, 11.388], [9.539, 3.158, 13.493], [7.006, 9.18, 5.56], [5.868, 2.868, 6.249], [1.496, 6.551, 8.044], [10.315, 5.756, 6.215], [2.832, 8.201, 11.414], [6.25, 8.31, 10.049], [8.16, 8.385, 6.394], [7.106, 0.783, 11.026], [8.376, 1.451, 11.768], [10.125, 0.452, 6.342], [8.85, 5.644, 6.883], [2.288, 1.641, 10.168], [0.329, 9.528, 6.432], [2.004, 8.275, 10.063], [4.987, 1.571, 8.309], [0.216, 2.451, 11.241], [3.077, 6.688, 11.81], [9.874, 1.693, 7.314], [0.488, 10.438, 11.038], [6.484, 10.13, 11.98], [2.157, 7.042, 5.535], [6.004, 7.544, 12.586], [5.768, 8.728, 11.559], [2.344, 4.188, 11.29], [9.726, 8.53, 12.085], [5.635, 9.435, 7.725], [4.702, 1.822, 6.716], [6.578, 3.609, 8.611], [3.113, 8.473, 7.587], [3.134, 5.162, 12.314], [0.109, 10.21, 13.864], [1.97, 3.516, 8.622], [2.703, 3.224, 10.026], [10.328, 1.296, 8.799], [8.047, 4.34, 6.419], [5.515, 2.665, 9.4], [7.188, 3.207, 7.141], [5.518, 9.542, 6.112], [3.462, 2.127, 21.777], [10.461, 0.656, 23.17], [3.273, 10.49, 17.576], [6.958, 2.126, 21.782], [5.207, 4.614, 23.547], [5.213, 7.055, 23.598], [8.672, 3.569, 19.826], [5.214, 9.863, 23.544], [1.95, 0.801, 18.7], [0.016, 5.188, 15.04], [7.862, 6.381, 16.444], [1.69, 7.417, 18.287], [3.679, 1.455, 16.2], [10.255, 5.072, 19.441], [10.459, 4.654, 21.59], [10.456, 7.378, 21.785], [10.467, 9.905, 21.586], [5.226, 5.818, 18.963], [1.714, 9.86, 23.541], [6.735, 10.094, 17.027], [3.459, 4.655, 21.592], [3.386, 4.778, 19.397], [10.46, 2.129, 21.784], [6.851, 4.733, 19.513], [1.521, 8.628, 19.909], [3.46, 7.375, 21.788], [8.708, 4.614, 23.546], [3.751, 3.308, 17.954], [6.964, 7.373, 21.779], [3.295, 3.463, 15.972], [8.618, 7.64, 17.875], [6.749, 3.29, 18.03], [1.714, 1.802, 23.594], [3.462, 0.656, 23.169], [2.981, 8.924, 14.582], [8.706, 7.058, 23.605], [8.901, 8.72, 19.692], [4.514, 8.105, 15.468], [6.858, 4.885, 13.79], [3.466, 9.9, 21.587], [6.96, 5.908, 23.174], [8.708, 3.244, 22.072], [1.655, 5.936, 19.72], [6.2, 0.516, 15.435], [6.422, 8.175, 17.739], [3.869, 10.476, 13.853], [6.959, 0.658, 23.173], [8.709, 8.494, 22.07], [3.487, 8.472, 17.887], [1.707, 4.61, 23.546], [8.714, 9.867, 23.538], [8.337, 6.05, 19.271], [8.733, 2.494, 17.883], [1.709, 8.491, 22.07], [0.124, 3.609, 18.1], [1.999, 9.93, 15.993], [10.056, 1.335, 19.124], [5.208, 1.807, 23.6], [5.209, 3.246, 22.072], [5.213, 8.492, 22.071], [1.704, 7.052, 23.6], [6.96, 9.904, 21.589], [10.455, 5.906, 23.176], [4.794, 6.935, 17.05], [1.855, 3.369, 19.976], [1.711, 3.244, 22.07], [3.457, 5.906, 23.177], [0.227, 8.993, 17.675], [8.708, 1.806, 23.599], [6.961, 4.651, 21.591], [10.475, 9.91, 19.505], [10.378, 6.498, 17.942], [6.852, 6.049, 12.372], [1.479, 3.093, 15.555], [7.819, 0.794, 18.041], [10.35, 10.082, 15.863], [2.47, 5.051, 13.846], [5.114, 0.653, 18.229], [10.269, 3.026, 15.174], [8.543, 9.199, 16.382], [5.231, 4.504, 14.174], [9.971, 1.447, 16.196], [4.696, 4.906, 12.561], [5.252, 2.404, 18.492], [1.031, 2.283, 18.903], [1.696, 7.298, 15.159], [8.456, 5.271, 15.016], [4.703, 5.177, 15.737], [8.75, 3.579, 16.071], [5.155, 3.377, 19.998], [3.022, 5.935, 17.641], [4.624, 2.888, 14.45], [4.734, 1.132, 14.766]]}, "structure_after_r2SCAN": {"cell_angstrom": [10.5, 10.5, 29.0], "elements": "Si O O O O Si Si O O O Si O Si O O Si Si O Si Si O O O O O O O Si O O Si O O O O O O O Si O Si Si O O Si O Si O O O O Si O O O O Si O O O Si O O Si O O Si O O Si Si Si O Hf Hf O O O O O O O O Hf O Hf O O O O O Hf O Hf O Hf O O O O O Hf Hf O O Hf Hf O O O O O Hf Hf O O O O Hf Hf O O O O Hf Hf O O O O Hf Hf O O Hf Hf O Hf Hf O O O Hf O Al O O Zr O O Al O Al O O Al Al O Zr O O O O O Al", "tags": "000001011011011100101010101100101100001101100101011011011110000110100100221222121111112221212121122121112212111222111122122112111222222112212211111111111111111111111", "positions_angstrom": [[2.89, 8.423, 5.97], [7.888, 6.806, 6.318], [8.286, 2.009, 7.297], [9.665, 8.575, 5.822], [4.387, 8.602, 5.395], [9.266, 2.8, 11.877], [6.776, 9.222, 8.852], [4.249, 3.553, 9.841], [0.518, 6.446, 12.826], [8.072, 8.752, 7.988], [0.305, 9.613, 12.349], [9.634, 6.404, 10.684], [1.938, 3.24, 7.037], [7.314, 0.096, 9.571], [8.412, 6.414, 13.054], [8.537, 5.368, 10.072], [1.843, 8.073, 8.511], [3.144, 2.26, 6.558], [9.65, 6.95, 12.171], [1.388, 6.0, 6.512], [6.031, 1.992, 10.751], [4.971, 0.527, 5.805], [1.799, 8.848, 12.544], [1.742, 9.541, 5.613], [8.79, 3.911, 10.79], [8.966, 5.626, 8.507], [7.076, 5.722, 10.64], [1.064, 6.014, 14.28], [0.643, 9.047, 7.97], [0.4, 2.81, 6.733], [0.668, 1.295, 10.21], [2.182, 4.626, 6.274], [4.144, 9.024, 11.384], [9.444, 3.191, 13.438], [7.006, 9.18, 5.56], [5.868, 2.868, 6.249], [1.496, 6.551, 8.044], [10.315, 5.756, 6.215], [2.797, 8.196, 11.4], [6.247, 8.304, 10.049], [8.16, 8.385, 6.394], [7.066, 0.776, 11.023], [8.342, 1.45, 11.74], [10.125, 0.452, 6.342], [8.85, 5.644, 6.883], [2.276, 1.629, 10.174], [0.329, 9.528, 6.432], [1.981, 8.281, 10.054], [4.987, 1.571, 8.309], [0.2, 2.4, 11.27], [2.996, 6.685, 11.801], [9.874, 1.693, 7.314], [0.44, 10.395, 10.969], [6.441, 10.124, 11.979], [2.157, 7.042, 5.535], [5.954, 7.522, 12.565], [5.738, 8.717, 11.549], [2.304, 4.169, 11.283], [9.622, 8.556, 12.142], [5.635, 9.435, 7.725], [4.702, 1.822, 6.716], [6.578, 3.609, 8.611], [3.113, 8.473, 7.587], [3.059, 5.167, 12.304], [0.097, 10.272, 13.794], [1.97, 3.516, 8.622], [2.692, 3.21, 10.023], [10.328, 1.296, 8.799], [8.047, 4.34, 6.419], [5.504, 2.671, 9.395], [7.188, 3.207, 7.141], [5.518, 9.542, 6.112], [3.201, 2.165, 21.628], [10.2, 0.695, 23.021], [3.068, 10.513, 17.514], [6.696, 2.164, 21.632], [4.945, 4.652, 23.398], [4.951, 7.093, 23.449], [8.425, 3.586, 19.689], [4.952, 9.902, 23.394], [1.72, 0.824, 18.593], [-0.11, 5.187, 15.006], [7.682, 6.381, 16.333], [1.461, 7.439, 18.149], [3.501, 1.46, 16.112], [10.036, 5.081, 19.294], [10.197, 4.693, 21.441], [10.195, 7.416, 21.636], [10.206, 9.944, 21.437], [4.992, 5.853, 18.855], [1.453, 9.899, 23.392], [6.517, 10.083, 16.875], [3.198, 4.693, 21.442], [3.152, 4.808, 19.259], [10.198, 2.167, 21.635], [6.623, 4.756, 19.37], [1.268, 8.663, 19.76], [3.199, 7.414, 21.638], [8.446, 4.652, 23.396], [3.528, 3.323, 17.839], [6.703, 7.412, 21.629], [3.113, 3.48, 15.859], [8.42, 7.667, 17.758], [6.517, 3.291, 17.894], [1.453, 1.84, 23.444], [3.201, 0.694, 23.019], [2.751, 8.986, 14.527], [8.444, 7.097, 23.456], [8.65, 8.741, 19.57], [4.298, 8.188, 15.406], [6.767, 4.801, 13.715], [3.205, 9.939, 21.437], [6.699, 5.946, 23.025], [8.447, 3.282, 21.923], [1.425, 5.974, 19.582], [6.007, 0.541, 15.302], [6.229, 8.168, 17.613], [3.632, 10.518, 13.773], [6.698, 0.697, 23.023], [8.448, 8.532, 21.92], [3.289, 8.487, 17.828], [1.446, 4.649, 23.397], [8.452, 9.905, 23.388], [8.116, 6.06, 19.131], [8.493, 2.49, 17.767], [1.448, 8.53, 21.92], [-0.12, 3.62, 17.948], [1.785, 9.928, 15.978], [9.827, 1.366, 19.008], [4.946, 1.845, 23.451], [4.948, 3.284, 21.923], [4.952, 8.53, 21.922], [1.442, 7.091, 23.45], [6.699, 9.942, 21.44], [10.194, 5.945, 23.026], [4.588, 6.97, 16.959], [1.586, 3.414, 19.821], [1.449, 3.282, 21.921], [3.196, 5.944, 23.028], [-0.062, 8.988, 17.552], [8.446, 1.845, 23.45], [6.7, 4.69, 21.441], [10.222, 9.936, 19.372], [10.16, 6.502, 17.805], [6.712, 5.983, 12.317], [1.309, 3.072, 15.484], [7.629, 0.761, 17.88], [10.129, 10.094, 15.757], [2.366, 5.068, 13.831], [4.924, 0.659, 18.129], [10.106, 3.026, 15.119], [8.319, 9.204, 16.208], [5.14, 4.488, 14.146], [9.785, 1.454, 16.108], [4.627, 4.943, 12.537], [5.026, 2.416, 18.364], [0.795, 2.303, 18.751], [1.497, 7.324, 15.103], [8.33, 5.278, 14.937], [4.586, 5.195, 15.673], [8.554, 3.569, 15.966], [4.919, 3.404, 19.856], [2.798, 5.95, 17.501], [4.454, 2.902, 14.354], [4.534, 1.156, 14.667]]}, "run_times": ["melt and quench of 2 cells with the learned potential PET-MAD, 64 runs (165 atoms): 2,112 to 6,407 s each on 4 vCPUs (AMD EPYC, Intel Xeon).", "r²SCAN relaxation, 128 runs (165 atoms): 99 to 1,020 s each on 16 vCPUs (AMD EPYC, Intel Xeon).", "HSE06 single point, 3 runs (165 atoms): 383 to 416 s each on 16 vCPUs (AMD EPYC)."]}